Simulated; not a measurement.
{"formula": "NiAuSe2", "space_group": "R-3m", "property": "Bader charges", "method": {"name": "r²SCAN, with Bader's analysis of the density", "program": "our DFT code", "known_error": "In our tests on over 100 crystals, our DFT code's and VASP's mean charges of an element differed by 0.01 e in the median, and by about 0.3 e at most, in perchlorates, where our DFT code's match a calculation with all the electrons."}, "notes": ["A Bader charge is not an oxidation state: in a salt it's usually smaller, and in an alloy it also counts how the atoms share the space.", "Our own script averages the atoms' charges, and gives any maximum of the density on a bond between two like atoms of a non-metal or metalloid to those atoms.", "Electrons between the atoms, as in an electride, count as an atom's unless the density has a maximum there.", "The values leave out spin–orbit coupling.", "The remaining notes are on the crystal's structure and ground state.", "Without a U, r²SCAN can turn an insulating sulfide or selenide with moments into a metal, as r²SCAN did GaV₄S₈ in our tests, though most such metals had no gap in HSE06 either.", "r²SCAN can give a metal moments that are too large, or that the real one lacks, and can choose the wrong order."], "caution": "The crystal's structure or ground state is in some doubt; see the notes after the results.", "values": {"mean_charges_e": {"Ni": 0.59, "Au": 0.03, "Se": -0.31}, "mean_basin_volumes_Å3": {"Ni": 10.6, "Au": 27.1, "Se": 22.1}}, "structure": {"cell": {"a": 3.58, "c": 22.126}, "sites": [["Ni", "3a", 0, 0, 0], ["Au", "3b", 0, 0, 0.5], ["Se", "6c", 0, 0, 0.3906]], "relaxed_in": "r²SCAN", "starting_structure": "a calculated one from the Alexandria database"}, "ground_state": {"method": "r²SCAN", "program": "our DFT code", "energy_above_hull_meV_per_atom": 24, "magnetic_order": "antiferromagnetic"}, "notes_on_the_results": {"notes": ["The remaining notes are on the crystal's structure and ground state.", "The Ni ions lie on a symmetry axis and, by a rough count from the net moment, may have their d level partly filled, and no run started from a Jahn–Teller distortion that alternates from ion to ion. So r²SCAN could have missed a gap that needs such a distortion, or an order of the orbitals or charges."]}, "run_times": {"this_property": ["Our DFT code, r²SCAN single point with Bader charges (8 atoms, 1,568 k-points, spin-polarised): 62 s on 16 vCPUs (AMD EPYC)."]}}